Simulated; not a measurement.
{"formula": "LuPd3", "space_group": "Pm-3m", "property": "relaxed structure and ground state", "method": {"name": "vdW-DF-cx", "program": "VASP 6.6.1", "in_general": "The crystal is relaxed with density functional theory in VASP, a plane-wave PAW code, using vdW-DF-cx, a nonlocal van der Waals functional, with spin. DFT starts from a learned potential's guess (PET-MAD or PET-OMat) where that lies near the starting structure, and from the starting structure too where the guess goes far. A few collinear magnetic orders are tried wherever a moment survives, and the relaxation keeps the starting symmetry unless such an order lowers it. All this is at 0 K, for perfectly ordered crystals, without zero-point energy, spin–orbit coupling or a Hubbard U. VASP gives the energies, forces and stresses, and our own optimiser moves the atoms and the cell, with the stress corrected for the finite cutoff."}, "values": {"volume_Å3_per_atom": 16.31, "density_g_per_cm3": 12.58, "formation_energy_eV_per_atom": -0.903, "band_gap_eV": 0.0, "magnetic_order": "none"}, "structure": {"cell": {"a": 4.025}, "sites": [["Lu", "1a", 0, 0, 0], ["Pd", "3c", 0, 0.5, 0.5]], "relaxed_in": "vdW-DF-cx", "starting_structure": "a measured one from the Crystallography Open Database", "before_relaxation": {"space_group": "Pm-3m", "cell": {"a": 4.029}, "sites": [["Lu", "1a", 0, 0, 0], ["Pd", "3c", 0, 0.5, 0.5]]}}, "measured": ["Measured at an unlisted temperature: a = 4.029 Å (Erdmann and Keller, Journal of Solid State Chemistry 7, 40, 1973; COD 1523562). The relaxed volume is 0.3% smaller."], "notes_on_the_results": {"notes": ["Relaxed LuPd₃: space group Pm-3m, 4 atoms in the primitive cell, 16.31 Å³ per atom, 12.58 g/cm³", "Neighbours: Lu has 12 Pd at 2.85 Å [cuboctahedron]. Pd has 4 Lu at 2.85 Å and 8 Pd at 2.85 Å [cuboctahedron].", "Formation energy: −0.903 eV per atom, from hcp Lu (space group P6_3/mmc) and fcc Pd (space group Fm-3m).", "Magnetism: no moments. No lower state came from starting with parallel spins.", "Band gap (vdW-DF-cx): none, so it is a metal. The density of states at the Fermi level, averaged over about 0.1 eV, is 0.61 per eV per atom."]}, "run_times": {"this_calculation": ["VASP, vdW-DF-cx single point, 3 runs (4 atoms, light settings): from 20 s (5×5×5 k-mesh, spin-polarised) to 49 s (500 k-points, spin-polarised) on 16 vCPUs, summing to 1.9 min.", "The learned potential PET-OMat, finite-difference Hessian to precondition DFT's relaxation, 2 runs (4 atoms): 8 to 10 s each on 4 vCPUs (AMD EPYC).", "VASP, vdW-DF-cx relaxation, 2 runs (4 atoms, 3 steps): 68 s (500 k-points) and 2.1 min (13×13×13 k-mesh) on 16 vCPUs.", "VASP, vdW-DF-cx single point with band energies (4 atoms, 686 k-points, bands at 78 k-points): 52 s on 16 vCPUs (Intel Xeon).", "Together these used 96 vCPU-minutes."]}}